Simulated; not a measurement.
{"formula": "Co2ScSnO6", "space_group": "R3", "property": "band gap", "method": {"name": "HSE06, without phonons or spin–orbit coupling, but for the values that name the coupling", "program": "dft", "known_error": "In our tests on 44 magnetic insulators of 3d metals, HSE06 missed the measured gap, mostly an edge of absorption, by 0.7 eV on average, and was usually too wide."}, "notes": ["The least direct gap is taken within one spin.", "HSE06's band edges were sought on its k-mesh, at points where the ground state's bands lie at or near their edges, and where its own levels pointed to a narrower gap. So a place that symmetry doesn't fix is usually taken from those bands, and is only rough.", "Excitations within a partly filled d shell can absorb light far below this gap.", "That is with the moments along c, and is only an estimate, since a magnet's band edges may be other states in the two methods.", "Coordinates of k are in the reciprocal axes of the conventional cell.", "The remaining notes are on the crystal's structure and ground state.", "r²SCAN+U can choose the wrong magnetic order, or give one to a crystal that really has none."], "structure": {"cell": {"a": 5.152, "c": 13.982}, "sites": [["Co", "3a", 0, 0, 0], ["Co", "3a", 0, 0, 0.4823], ["Sc", "3a", 0, 0, 0.2022], ["Sn", "3a", 0, 0, 0.691], ["O", "9b", -0.0005, 0.2922, 0.0882], ["O", "9b", 0.0069, 0.6392, 0.262]], "relaxed_in": "r²SCAN+U (U = 2.3 eV on Co)", "starting_structure": "a calculated one from the Alexandria database"}, "values": {"band_gap_eV": 3.76, "gap_type": "between opposite spins", "valence_top_at": "near k = (0.25, 0, 1)", "conduction_bottom_at": "zone-boundary point k = (0, 0.5, 1)", "least_direct_gap_eV": 3.95, "least_direct_gap_at": "zone-boundary point k = (0, 0.5, 1)", "band_gap_with_spin_orbit_eV": 3.76, "sizes_of_the_largest_moments_within_atomic_spheres_μB": {"Co": 2.58}}, "ground_state": {"method": "r²SCAN+U", "program": "dft", "energy_above_hull_meV_per_atom": 65, "band_gap_eV": 2.6, "band_gap_with_spin_orbit_eV": 2.59, "magnetic_order": "ferromagnetic"}, "notes_on_the_results": {"notes": ["The valence top is in the minority spin, and the conduction bottom in the other.", "Spin–orbit coupling doesn't change the gap in r²SCAN+U on this structure, and so is taken not to change HSE06's."]}, "run_times": {"this_property": ["HSE06 single point with band energies (10 atoms, 4×4×4 k-mesh, bands at 1 k-point, spin-polarised): 31 s on 16 vCPUs (AMD EPYC)."]}}